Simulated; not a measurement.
{"material": "amorphous SiO₂/largely crystalline HfO₂ with an oxide layer of 50% Gd and 50% Ti", "family": "dipole layers between amorphous silica and largely crystalline hafnia", "design": {"dopant": "Gd", "codopant": "Ti", "share": 50}, "added_cations_1e14_per_cm2": {"Gd": 3.63, "Ti": 3.63}, "method": "Learned potentials made this structure. NEP89 quenched the two films, and PET-MAD relaxed them, and then, with every mass set to 25 u, melted the middle of the stack at 5000 K, held it at 3200 K for 4.5 ps, cooled it to 1400 K in 9 ps and then to 100 K, and relaxed it. r²SCAN in VASP at 420 eV (PAW, Γ point, dipole correction) then relaxed it for up to 12 steps, towards 0.12 eV/Å. Atoms tagged 0 stayed where the potentials put them, and those tagged 2 moved as one body. A threshold shift is the vacuum step of a blank, which is the same stack with a layer of HfO₂, less this stack's. The learned potential is poor for open 4f shells, so it melted Y in place of Gd, and only the DFT relaxation tells the two apart. There Gd is trivalent, with its 4f electrons held in the core, so their levels are left out of the gap. Our DFT code has no PAW file of Eu, Gd or Yb with 4f in the core, so VASP calculated these cells. The undoped ones are our DFT code's.", "check_against_measurements": "This method missed its check: for six elements, differences between mean shifts were 0.32 V off, where 0.25 was allowed and predicting no change gives 0.44. That supports a large change's direction, and not its size. The other quantities are unchecked. Measured with Gd alone, in other stacks: about −0.35 V from a cap of unknown dose, though +0.11 V without the gate's silicon overlayer (Caraveo-Frescas et al., Applied Physics Letters, 2012). Measured with Ti alone, in other stacks: about +0.25 V for 1 nm of its oxide (Maeng et al., Applied Physics Letters 96, 082905, 2010).", "limits": "There is no silicon channel, gate metal or fixed charge, and the layer was put at the interface by hand. The potentials have no explicit long-range electrostatics. PET-MAD's energies favour large dipoles more than r²SCAN's do, so it probably exaggerates differences between layers. The slab's free faces can set its gap. The melt's height is fixed by an assumed volume for each oxide, which the added thickness mostly repeats.", "note": "This is one small glass. Its step scatters from glass to glass by 0.6 to 1.2 V, depending on the layer, so only the mean of many is a prediction. A state's shares are of its weight inside VASP's PAW spheres, and another division would give other shares.", "zero_of_the_shifts": "The blank only adds HfO₂ to HfO₂, which should shift nothing, yet its vacuum step lies 0.26 ± 0.05 V from that of the stack with no layer, for an unknown cause. So the zero of these shifts is unsure by about that much, and those from the blank were mostly more negative than the measured ones.", "threshold_shift_of_all_cells_V": {"mean": -0.309, "standard_error": 0.072, "cells": 126, "mean_from_the_stack_with_no_layer": -0.04}, "left_out_of_the_mean_because": "the gap was under 0.2 eV", "r2SCAN": {"vacuum_step_hafnia_less_silica_eV": -2.928, "slab_gap_eV": 0.044, "highest_filled_state_shares": {"Si": 0.01, "O": 0.98, "Hf": 0.0, "Gd": 0.0, "Ti": 0.01}, "lowest_empty_state_shares": {"Si": 0.0, "O": 0.06, "Hf": 0.0, "Gd": 0.01, "Ti": 0.92}, "threshold_shift_V": 1.322, "largest_force_left_eV_per_angstrom": 0.486, "dopants": {"Gd": {"effective_coordination_number": 5.88, "oxygen_bond_angstrom": 2.322, "share_of_its_oxygens_on_Si": 0.48, "share_of_its_oxygens_on_Hf": 0.52}, "Ti": {"effective_coordination_number": 4.62, "oxygen_bond_angstrom": 1.909, "share_of_its_oxygens_on_Si": 0.56, "share_of_its_oxygens_on_Hf": 0.33}}, "Si_O_Si_bridges": 39, "oxygens_on_one_Si": 18, "O_O_bonds": 0}, "structure_from_the_learned_potentials": {"cell_angstrom": [10.5, 10.5, 29.0], "elements": "Si Si O O Si O O Si O Si Si Si O O O O Si Si O O O O Si O O O O O Si O Si O O O O O Si O Si O Si O O O O O O O O O Si O Si Si Si Si O Si O O O O O Si Si O O O O O O Si O Hf O Hf O O O O O O O O O Hf O Hf Hf O O O O O O Hf Hf O Hf Hf O O O O O O Hf Hf O Hf Hf Hf O O Hf O Hf O O Hf O Hf O O Hf Hf O Hf O O O O O O Hf O O O O Hf O Hf O O O Gd Ti O Gd O O O O Gd Gd O O O O O O O Ti Ti O Ti", "tags": "0110000100011010001011010101101001010110101110000001011100011110110101012221211111212112122112121111211222211121222122222222121122211122112211111111111111111111111111", "positions_angstrom": [[4.136, 7.156, 6.406], [6.059, 8.899, 15.409], [0.873, 5.244, 12.444], [8.192, 3.64, 8.724], [0.783, 10.255, 6.058], [3.46, 0.611, 9.09], [5.888, 6.121, 8.624], [1.912, 5.671, 11.203], [10.328, 5.417, 8.002], [1.398, 2.364, 6.551], [1.23, 7.497, 5.977], [7.474, 5.669, 12.246], [8.14, 9.642, 10.799], [1.045, 3.868, 6.127], [4.609, 2.448, 10.35], [9.166, 0.664, 8.923], [3.33, 0.616, 7.482], [4.938, 7.411, 9.021], [7.362, 4.518, 11.11], [4.761, 0.127, 6.943], [6.377, 0.722, 9.445], [7.859, 3.917, 18.764], [5.347, 4.935, 7.602], [4.867, 0.15, 11.431], [4.253, 4.158, 8.511], [7.168, 9.942, 16.045], [7.31, 9.97, 7.159], [1.262, 6.52, 10.029], [8.898, 8.202, 10.971], [4.71, 5.647, 6.286], [8.346, 3.47, 10.321], [0.608, 2.029, 7.932], [0.932, 1.259, 5.422], [10.016, 10.212, 14.316], [3.703, 7.352, 7.964], [2.482, 4.315, 10.506], [5.804, 9.42, 7.227], [4.73, 4.651, 11.379], [10.09, 4.238, 12.528], [8.168, 1.87, 6.777], [7.93, 0.573, 10.024], [9.794, 10.191, 6.654], [8.136, 1.97, 15.063], [6.224, 8.563, 13.888], [6.165, 5.878, 13.19], [0.265, 6.257, 5.533], [1.03, 7.616, 7.606], [5.348, 8.243, 6.159], [2.071, 10.156, 7.076], [5.714, 8.797, 8.73], [7.937, 3.423, 7.15], [8.066, 1.957, 10.887], [8.584, 0.428, 7.401], [4.553, 0.705, 12.929], [4.017, 3.914, 10.093], [10.359, 8.701, 13.751], [6.418, 3.913, 6.974], [10.377, 4.962, 6.44], [2.784, 7.264, 5.549], [4.544, 7.427, 10.535], [9.981, 8.393, 12.209], [9.793, 3.873, 10.988], [6.016, 2.279, 16.312], [0.256, 6.779, 8.771], [4.828, 0.905, 9.974], [7.817, 7.104, 11.541], [2.973, 2.084, 6.853], [9.565, 7.628, 9.591], [0.846, 8.879, 5.206], [10.385, 3.056, 13.56], [8.918, 4.305, 6.195], [6.539, 2.046, 14.761], [3.595, 0.279, 23.73], [10.215, 7.276, 22.266], [6.081, 2.027, 21.966], [8.817, 5.462, 19.634], [6.079, 5.526, 21.973], [4.451, 8.986, 18.27], [9.519, 3.5, 16.471], [10.125, 0.531, 16.747], [7.527, 6.984, 19.503], [4.665, 3.796, 20.11], [0.83, 9.025, 21.974], [7.245, 4.81, 16.237], [0.828, 5.527, 21.979], [0.875, 7.297, 18.443], [1.357, 2.586, 16.319], [2.302, 2.027, 23.358], [9.084, 9.506, 16.149], [8.844, 3.776, 23.735], [8.804, 2.032, 21.77], [4.676, 9.667, 15.841], [9.57, 0.156, 20.059], [3.557, 2.034, 21.774], [1.683, 9.113, 18.075], [10.215, 3.777, 22.263], [3.502, 2.109, 19.725], [2.278, 7.302, 19.862], [0.878, 3.947, 17.761], [9.079, 2.062, 19.585], [6.08, 9.026, 21.971], [0.286, 2.121, 18.579], [10.005, 3.876, 20.173], [3.556, 9.025, 21.777], [3.593, 3.776, 23.732], [8.802, 5.526, 21.778], [2.301, 5.525, 23.363], [3.148, 9.219, 19.719], [6.24, 7.545, 16.36], [8.658, 8.872, 19.631], [2.301, 9.025, 23.361], [1.582, 0.702, 17.662], [8.844, 0.279, 23.725], [8.842, 7.276, 23.736], [7.55, 9.025, 23.359], [10.057, 7.256, 20.077], [10.218, 0.277, 22.257], [6.402, 3.775, 23.784], [3.552, 5.526, 21.776], [7.552, 2.027, 23.355], [3.592, 7.276, 23.731], [4.968, 0.277, 22.26], [6.405, 0.278, 23.784], [1.152, 3.775, 23.79], [3.502, 5.49, 19.495], [7.55, 5.525, 23.361], [6.998, 9.345, 18.732], [10.234, 1.95, 15.215], [1.155, 0.278, 23.784], [1.152, 7.279, 23.794], [6.402, 7.277, 23.786], [2.053, 10.469, 15.762], [4.752, 0.411, 20.084], [2.111, 0.486, 19.725], [4.964, 3.776, 22.259], [8.804, 9.023, 21.776], [3.554, 1.428, 17.817], [4.786, 7.157, 20.166], [0.83, 2.028, 21.971], [4.965, 7.274, 22.26], [5.88, 0.842, 13.892], [5.834, 7.552, 18.507], [4.796, 5.827, 17.902], [9.971, 5.661, 17.89], [2.277, 3.712, 19.247], [5.643, 0.41, 17.789], [3.016, 9.263, 14.994], [7.725, 1.549, 18.164], [5.241, 5.635, 15.732], [9.557, 8.443, 17.784], [2.806, 6.541, 12.273], [3.612, 4.814, 14.252], [9.406, 7.866, 14.875], [9.22, 5.67, 15.586], [4.802, 7.665, 12.539], [6.134, 3.411, 13.966], [1.392, 8.227, 14.085], [8.823, 5.173, 13.181], [3.626, 9.931, 13.398], [3.889, 2.19, 12.972], [2.037, 5.729, 17.872], [0.894, 5.66, 15.198], [4.63, 3.891, 13.033], [2.191, 6.259, 14.136], [3.606, 7.293, 14.88], [7.679, 3.157, 17.036]]}, "structure_after_r2SCAN": {"cell_angstrom": [10.5, 10.5, 29.0], "elements": "Si Si O O Si O O Si O Si Si Si O O O O Si Si O O O O Si O O O O O Si O Si O O O O O Si O Si O Si O O O O O O O O O Si O Si Si Si Si O Si O O O O O Si Si O O O O O O Si O Hf O Hf O O O O O O O O O Hf O Hf Hf O O O O O O Hf Hf O Hf Hf O O O O O O Hf Hf O Hf Hf Hf O O Hf O Hf O O Hf O Hf O O Hf Hf O Hf O O O O O O Hf O O O O Hf O Hf O O O Gd Ti O Gd O O O O Gd Gd O O O O O O O Ti Ti O Ti", "tags": "0110000100011010001011010101101001010110101110000001011100011110110101012221211111212112122112121111211222211121222122222222121122211122112211111111111111111111111111", "positions_angstrom": [[4.136, 7.156, 6.406], [6.12, 8.817, 15.336], [0.862, 5.186, 12.438], [8.192, 3.64, 8.724], [0.783, 10.255, 6.058], [3.46, 0.611, 9.09], [5.888, 6.121, 8.624], [1.898, 5.638, 11.197], [10.328, 5.417, 8.002], [1.398, 2.364, 6.551], [1.23, 7.497, 5.977], [7.486, 5.616, 12.227], [8.134, 9.608, 10.778], [1.045, 3.868, 6.127], [4.589, 2.435, 10.382], [9.166, 0.664, 8.923], [3.33, 0.616, 7.482], [4.938, 7.411, 9.021], [7.338, 4.46, 11.105], [4.761, 0.127, 6.943], [6.378, 0.734, 9.442], [7.97, 3.835, 18.614], [5.347, 4.935, 7.602], [4.858, 0.092, 11.385], [4.253, 4.158, 8.511], [7.21, 9.871, 15.994], [7.31, 9.97, 7.159], [1.242, 6.505, 10.044], [8.89, 8.169, 10.937], [4.71, 5.647, 6.286], [8.335, 3.434, 10.3], [0.608, 2.029, 7.932], [0.932, 1.259, 5.422], [10.086, 10.164, 14.221], [3.703, 7.352, 7.964], [2.459, 4.277, 10.501], [5.804, 9.42, 7.227], [4.707, 4.634, 11.386], [10.094, 4.165, 12.447], [8.168, 1.87, 6.777], [7.936, 0.55, 10.016], [9.794, 10.191, 6.654], [8.161, 1.876, 14.926], [6.324, 8.509, 13.818], [6.238, 5.836, 13.233], [0.265, 6.257, 5.533], [1.03, 7.616, 7.606], [5.348, 8.243, 6.159], [2.071, 10.156, 7.076], [5.714, 8.797, 8.73], [7.937, 3.423, 7.15], [8.076, 1.927, 10.893], [8.584, 0.428, 7.401], [4.522, 0.561, 12.894], [3.996, 3.899, 10.08], [10.399, 8.636, 13.678], [6.418, 3.913, 6.974], [10.377, 4.962, 6.44], [2.784, 7.264, 5.549], [4.492, 7.389, 10.513], [10.01, 8.338, 12.146], [9.795, 3.872, 10.9], [6.066, 2.182, 16.198], [0.256, 6.779, 8.771], [4.826, 0.896, 9.96], [7.837, 7.045, 11.514], [2.973, 2.084, 6.853], [9.548, 7.614, 9.553], [0.846, 8.879, 5.206], [10.398, 2.92, 13.392], [8.918, 4.305, 6.195], [6.558, 1.944, 14.64], [3.565, 0.244, 23.589], [10.185, 7.241, 22.126], [6.051, 1.992, 21.826], [8.861, 5.396, 19.486], [6.049, 5.491, 21.833], [4.44, 8.903, 18.17], [9.582, 3.419, 16.286], [10.144, 0.509, 16.632], [7.566, 6.909, 19.33], [4.628, 3.76, 20.0], [0.8, 8.99, 21.833], [7.286, 4.691, 16.142], [0.797, 5.492, 21.839], [0.894, 7.271, 18.345], [1.428, 2.479, 16.087], [2.272, 1.992, 23.218], [9.122, 9.475, 16.045], [8.813, 3.74, 23.594], [8.774, 1.997, 21.63], [4.715, 9.559, 15.749], [9.6, 0.123, 19.917], [3.527, 1.999, 21.634], [1.67, 9.09, 18.006], [10.184, 3.741, 22.123], [3.46, 2.098, 19.582], [2.287, 7.273, 19.754], [0.986, 3.982, 17.387], [9.168, 2.049, 19.427], [6.05, 8.99, 21.83], [0.325, 2.203, 18.367], [10.003, 3.834, 20.105], [3.525, 8.989, 21.637], [3.563, 3.741, 23.592], [8.771, 5.49, 21.637], [2.271, 5.49, 23.222], [3.132, 9.205, 19.583], [6.292, 7.464, 16.293], [8.672, 8.831, 19.505], [2.271, 8.99, 23.221], [1.578, 0.689, 17.528], [8.814, 0.244, 23.584], [8.812, 7.241, 23.596], [7.52, 8.99, 23.218], [10.059, 7.22, 19.961], [10.188, 0.242, 22.117], [6.372, 3.74, 23.643], [3.522, 5.49, 21.636], [7.522, 1.992, 23.214], [3.562, 7.24, 23.591], [4.938, 0.242, 22.119], [6.374, 0.243, 23.644], [1.122, 3.74, 23.65], [3.507, 5.462, 19.345], [7.52, 5.49, 23.221], [6.979, 9.284, 18.701], [10.277, 1.86, 15.047], [1.125, 0.242, 23.644], [1.122, 7.243, 23.653], [6.372, 7.242, 23.646], [2.071, 10.328, 15.715], [4.701, 0.376, 19.964], [2.086, 0.49, 19.589], [4.934, 3.741, 22.118], [8.774, 8.987, 21.635], [3.544, 1.393, 17.695], [4.797, 7.103, 20.054], [0.8, 1.993, 21.83], [4.935, 7.239, 22.12], [5.873, 0.73, 13.816], [5.848, 7.487, 18.416], [4.831, 5.758, 17.821], [10.032, 5.605, 17.787], [2.322, 3.7, 18.954], [5.64, 0.351, 17.697], [3.033, 9.096, 14.953], [7.772, 1.479, 18.069], [5.288, 5.508, 15.608], [9.569, 8.416, 17.67], [2.799, 6.456, 12.293], [3.586, 4.654, 14.205], [9.419, 7.84, 14.8], [9.196, 5.647, 15.481], [4.809, 7.566, 12.53], [6.098, 3.302, 13.857], [1.393, 8.089, 14.078], [8.845, 5.088, 13.13], [3.642, 9.75, 13.339], [3.779, 2.003, 12.983], [2.094, 5.772, 17.722], [0.917, 5.366, 15.29], [4.54, 3.693, 12.956], [2.193, 6.081, 14.146], [3.63, 7.16, 14.862], [7.759, 3.022, 16.881]]}, "run_times": ["melt and quench of 2 cells with the learned potential PET-MAD, 64 runs (166 atoms): 3,699 to 5,642 s each on 4 vCPUs (AMD EPYC).", "r²SCAN relaxation in VASP, 128 runs (166 atoms): 1,316 to 18,866 s each on 16 vCPUs (AMD EPYC, Intel Xeon).", "HSE06 single point in VASP, 4 runs (166 atoms): 1,279 to 2,992 s each on 16 vCPUs (AMD EPYC, Intel Xeon)."]}